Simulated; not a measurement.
{"fragment": "SiH3SiHSiH3", "formula": "Si3H7", "covered_by": "F*, 18 in the cell, or 14.5 a nm²", "face": "tetragonal MoSi₂(112)", "about": "Part of a network of reactions for the thermal atomic layer deposition of MoSi2 on itself. The slab was cut from the crystal at rev-vdW-DF2's lattice (a = 3.215, c = 7.867 Å), and is 8.3 Å thick, with its lowest 57% of atoms held and Si outermost. In rev-vdW-DF2 it had the lowest surface energy of 19 endings of 9 low-index faces that aren't polar, each in its smallest cell, at chemical potentials midway between those of the film's equilibria with its two neighbouring solids. In rev-vdW-DF2's tests of this slab with Cl, CO and an adatom, a finer k-mesh than the energies' moved an energy of adsorption by up to 0.02 eV (1.8%), a wider cell (where the site was the same) by 0.03 eV (2.3%), and more held layers by 0.09 eV (7.4%), where the percentages are of those energies' mean size. Its outer atoms shift off their symmetric places, in patterns that lie within 0.02 eV a cell of one another. The film is taken to be this form of the crystal, though it may grow in another, or be amorphous.", "method": "Plane-wave PAW DFT in our DFT code. rev-vdW-DF2 made the structures and vibrations, from starts that learned potentials proposed, and r²SCAN+rVV10, optB88-vdW and RPBE are single points on those structures. optB88-vdW is close kin to rev-vdW-DF2, so their agreement shows little. RPBE has no dispersion, so it binds large fragments too weakly, to the slab and to each other. A star marks what is adsorbed. Energies are electronic, with no zero-point energy unless they say so. PET-MAD ran with D3 dispersion. The slab is Mo24Si60, with its lowest 48 atoms held, in a cell of 1.24 nm² by 27.5 Å, with a dipole correction. Its k-mesh is 2×2 shifted for structures and 3×3 for energies, which are extrapolated from a Gaussian smearing of 0.2 eV. Each energy had a search for lower electronic states. rev-vdW-DF2's also tested for a magnet, and the other methods have spin only where it found one. In a bond or a structure the slab's atoms are marked (s) and the layer's (l), and z is from the slab's highest atom under the layer alone. Atoms count as bonded within 1.22 times the sum of their covalent radii plus 0.1 Å, and hollows of different stacking aren't told apart. Wavenumbers are with the slab held still, so by the reduced mass the stretch of a bond to one of its atoms is too low, by up to about half where that atom is much the lighter. The layer is held still too, so the stretch of a heavy atom's bond to one of its light atoms can be several times too low. The layer's copies are spectators, and whatever the equation names is added to them. Every structure has that same count, which stay whole on the slab but are arranged anew, and its energy is taken against the layer alone, as its own search arranged it, which needn't be the lowest way. What is added can squeeze the spectators into the rest of a small cell, which can cost more than on a wide face at this coverage. Only a metal atom that is added, bare or in a complex, may bond to spectators, and not if one of its ligands is their like. Any other bond to one counts as another species, and so as another step. Whether such a layer would form, or last at a process's temperature, isn't tested here.", "the_layer_alone_in_rev-vdW-DF2": {"copies_by_their_bonds": {"F to 1 Si": 13, "F to 1 Mo and 1 Si": 3, "F to 2 Si": 2}, "it_rebuilds_the_face": "It moves atoms of the slab by up to about 1.5 Å."}, "known_errors": ["Against 9 binding energies of H, O and small molecules on Ru, Rh and Ir, derived from measurements, the mean absolute error was 0.33 eV (29% of the mean size) in rev-vdW-DF2, 0.49 (43%) in r²SCAN+rVV10, 0.33 (29%) in optB88-vdW and 0.29 (25%) in RPBE. In rev-vdW-DF2, all of them were too strong. RPBE's error is mostly that of NH₃ and two alkanes, which it binds too weakly or not at all. In rev-vdW-DF2, 7 differences between them of over 0.2 eV (0.61 on average) were 25% off, and 100% had the right sign. So rev-vdW-DF2 missed our pass mark (0.2 eV and 25%, with differences under 50% off and 85% right in sign). Trends between faces are barely tested. No measured case had a halogen, a precursor or a large ligand, or was on Mo or a compound.", "That check is of clean faces. Among spectators only two values were checked, water's binding among O on Ru and CO's barrier to burning among O on Rh (with 0.44 of a layer, against the measured 0.5), and the mean absolute error was 0.18 eV (20% of the mean size) in rev-vdW-DF2, 0.33 (37%) in r²SCAN+rVV10, 0.18 (21%) in optB88-vdW and 0.27 (30%) in RPBE. These are too few for a pass.", "A lower arrangement may exist. A fragment that is no step's reactant has seldom had such a start.", "Of 161 random states and tops on covered faces, a search twice as long from another seed found one lower by over 0.1 eV for 29 (18%), by 1.12 eV at most, and only a higher one for 25. It found one for 1 of the 2 that had none.", "In 14 random cases with no spin in the narrower cells, VASP's r²SCAN+rVV10 gave the saddles' heights over their two ends within 0.008 eV of this program's on average (1.0% of their mean size), and 0.04 eV at worst."], "search": "The learned potential PET-MAD relaxed 124 starts, and then 64 changes to the lowest. Some were set aside, as one of the slab's atoms left its site (36 starts); it bonded to a spectator (22 starts); a spectator rose out of contact with the slab (2 starts). Another learned potential relaxed the lowest again. DFT relaxed 3 of the proposed structures.", "reaction": "3 SiH4(g) → SiH3SiHSiH3* + 2.5 H2(g)", "its_energy_eV": {"covered": {"r²SCAN+rVV10": 0.16, "optB88-vdW": 0.14, "RPBE": 1.93, "signs": "agree"}, "clean": {"rev-vdW-DF2": -1.08, "r²SCAN+rVV10": -1.09, "optB88-vdW": -1.12, "RPBE": -0.27}}, "rise_from_the_clean_face_eV": {"r²SCAN+rVV10": 1.25, "optB88-vdW": 1.26, "RPBE": 2.2, "signs": "agree"}, "in_rev-vdW-DF2": {"bonded": "Si to 1 Si", "bonded_on_the_clean_face": "Si to 1 Si", "bonds_to_the_slab_Å": {"Si5–Si(s)": [2.41]}, "own_bonds_Å": {"Si1–H2": 1.5, "Si1–H3": 1.49, "Si1–H4": 1.49, "Si1–Si5": 2.36, "Si5–H6": 1.49, "Si5–Si7": 2.35, "Si7–H8": 1.52, "Si7–H9": 1.49, "Si7–H10": 1.49}, "bader_charge_e": 0.36, "bader_charges_e": {"Si1": 2.09, "Si5": 0.69, "Si7": 1.9}, "work_function_eV": {"the_layer_alone": 6.87, "with_it": 6.15}, "wavenumbers_cm-1": "46 71 89 110 115 136 179 220 259 390 431 433 491 501 526 615 715 827 853 884 908 915 920 1934 2144 2165 2168 2186 2188 2205", "to_the_nearest_spectators_Å": ["H8–F(l) 2.51", "H9–F(l) 2.81", "Si5–F(l) 3.14"], "structure_Å": "Si1 0.00 0.00 3.32; H2 -0.11 0.67 4.65; H3 1.43 -0.23 2.99; H4 -0.77 -1.27 3.34; Si5 -0.98 1.63 1.93; H6 -0.44 2.92 2.45; Si7 -3.32 1.57 2.18; H8 -3.88 1.77 0.78; H9 -3.80 0.24 2.63; H10 -3.87 2.66 3.04; Si(s) -0.76 1.79 -0.47; F(l) -6.19 2.20 -0.09; F(l) -4.46 -2.24 1.49; F(l) -0.83 4.60 0.90"}, "notes_on_the_results": {"doubts": ["SiH3SiHSiH3*, with the layer, moves an atom of the slab by about 1.28 Å, so it doesn't simply lie on the face as that was cut."]}, "run_times": ["a search for a fragment's layers with the learned potential PET-MAD (113 atoms): 2,383 s on 16 vCPUs (AMD EPYC).", "anneals by molecular dynamics, and relaxations with a learned potential, and not DFT (102 atoms): 85 s on one shared H100.", "relaxations with a learned potential, and not DFT, 2 runs (102 to 112 atoms): 3 s each on one shared H100.", "rev-vdW-DF2 relaxation of a slab in our DFT code, 8 runs (102 to 112 atoms): 80 to 252 s each on 16 vCPUs (AMD EPYC, Intel Xeon).", "rev-vdW-DF2 single point on a slab in our DFT code, with a search for lower electronic states, 4 runs (102 to 112 atoms): 32 to 395 s each on 16 vCPUs (AMD EPYC, Intel Xeon).", "a search for a fragment's poses with the learned potential PET-MAD (94 atoms): 587 s on 16 vCPUs (AMD EPYC).", "a search for a fragment's poses among spectators with the learned potential PET-MAD (112 atoms): 1,160 s on 16 vCPUs (AMD EPYC).", "r²SCAN+rVV10 single point on a slab in our DFT code, with a search for lower electronic states, 2 runs (102 to 112 atoms): 137 to 158 s each on 16 vCPUs (AMD EPYC).", "optB88-vdW single point on a slab in our DFT code, with a search for lower electronic states, 2 runs (102 to 112 atoms): 52 to 64 s each on 16 vCPUs (Intel Xeon).", "RPBE single point on a slab in our DFT code, with a search for lower electronic states, 2 runs (102 to 112 atoms): 32 to 56 s each on 16 vCPUs (AMD EPYC, Intel Xeon).", "rev-vdW-DF2 force constants of an adsorbate by finite differences in our DFT code, 2 runs (112 atoms): 608 to 1,101 s each on 16 vCPUs (Intel Xeon)."]}